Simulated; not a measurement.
{"material": "amorphous Ga₀.₅Zr₀.₅O₁.₅N₀.₁₇ on GaN", "family": "amorphous insulators on GaN and silicon carbide", "design": {"channel": "GaN", "host": "Zr", "guest": "Ga", "share": 0.5, "nitrogen": 0.1}, "what": "one periodic stack of amorphous Ga₀.₅Zr₀.₅O₁.₅N₀.₁₇ and GaN(0001), with two interfaces", "formula": "Ga142Zr22H18N128O74", "method": "Quenched from the melt with the learned potential PET-MAD, and partly relaxed in r²SCAN with the channel's inner planes held. The barriers use this stack's line-up, HSE06 edges for the channel, and dielectric-dependent PBE0 edges for the vibrating glass. The channel is two mirrored halves, whose backs are capped with hydrogen and face each other across a gap.", "check_against_measurements": {"summary": "Barriers for holes were compared with 18 photoemission values from three groups, mostly of simple oxides on GaN. A change of insulator within one group's values was 0.63 eV off, against 1.03 eV for predicting no change, but among the metal oxides alone it was hardly better than predicting no change. Barriers for electrons failed the same check (1.6 eV off, no better than no change), and oxynitrides, the interface's own dipole and the other properties are unchecked.", "properties": {"barrier for holes": {"bar": "missed, with an error in a change of 0.63 eV, where 0.5 was allowed and predicting no change gives 1.03", "least_change_taken_as_resolved": "0.65 eV"}}, "failed": {"barrier for electrons": "an error in a change of 1.63 eV, against a bar of 0.50 and 1.60 for predicting no change"}}, "known_limit": "Against 12 measured cases on GaN and SiC, ten of this method's conduction edges were within about 0.8 eV, as often high as low. MgO's was about 3 eV too low, and that of an oxide of Al and Ti 1.5 eV too high. So a change in the barrier for electrons between insulators was no better than predicting none.", "caveats": ["By our own rule, a cell is partly crystallised if its cations' strongest Bragg peak is over half a perfect crystal's. Glassy ones have 0.15 to 0.4 of it, and some lie between.", "The hybrid's gaps of these glasses can miss those of real films by about 2 eV either way. Silica's is 9.9 eV against a measured 8.9 (Afanas'ev and Stesmans, 2000), and MgO's barriers on GaN are 2.3 eV for holes and 0.1 for electrons, against a measured 1.2 and 2.8 (Supardan and colleagues, 2019)."], "against_photoemission": "This very pair wasn't compared. In the check's Ga₂O₃ on GaN, the insulator's conduction edge over the channel's valence edge is 0.38 eV below one group's measured value, and the barrier for holes is within 0.1 eV of one group's measured value. In the check's ZrO₂ on GaN, the insulator's conduction edge over the channel's valence edge is 0.32 eV below one group's measured value, and the barrier for holes is 0.75 eV above one group's measured value. Nitrogen moves the valence edge, and this design may miss by another amount.", "quench_ps": 13.8, "partly_crystallised": false, "strongest_bragg_peak_of_the_cations": 0.229, "barriers_ev": {"electrons": 1.701, "holes": 0.285}, "r2scan_gap_at_one_k_point_ev": 2.031, "largest_force_left_ev_angstrom": 0.094, "structure_from_learned_potential": {"lattice_angstrom": [[9.567, 5.524, 0.0], [-9.567, 5.524, 0.0], [0.0, 0.0, 46.759]], "sites_fractional": [["Ga", 0.9987, 0.5049, 0.6013], ["Ga", 0.1663, 0.8402, 0.6004], ["Ga", 0.0018, 0.006, 0.6003], ["Ga", 0.1645, 0.3362, 0.5997], ["Ga", 0.3293, 0.6687, 0.5965], ["Ga", 0.3308, 0.1686, 0.5999], ["Ga", 0.4931, 0.5041, 0.6024], ["Ga", 0.6619, 0.8368, 0.6015], ["Ga", 0.4976, 0.0016, 0.5987], ["Ga", 0.6651, 0.3365, 0.5926], ["Ga", 0.8323, 0.6758, 0.6032], ["Ga", 0.8324, 0.1679, 0.599], ["N", 0.1608, 0.6706, 0.5857], ["N", 0.3334, 0.0048, 0.5859], ["N", 0.1687, 0.1723, 0.5857], ["N", 0.3303, 0.5005, 0.5853], ["N", 0.4986, 0.8374, 0.5852], ["N", 0.4982, 0.3388, 0.5871], ["N", 0.6627, 0.6687, 0.5884], ["N", 0.8308, 0.0008, 0.5867], ["N", 0.6658, 0.1693, 0.5855], ["N", 0.8315, 0.5064, 0.5873], ["N", 0.9979, 0.8357, 0.5863], ["N", 0.997, 0.3369, 0.5865], ["Ga", 0.1655, 0.6675, 0.5443], ["Ga", 0.3327, 0.0, 0.5443], ["Ga", 0.1664, 0.1671, 0.5444], ["Ga", 0.333, 0.4994, 0.5442], ["Ga", 0.5006, 0.8338, 0.544], ["Ga", 0.4976, 0.3342, 0.5441], ["Ga", 0.6664, 0.667, 0.5458], ["Ga", 0.8331, 0.9993, 0.5448], ["Ga", 0.6667, 0.1654, 0.5434], ["Ga", 0.8358, 0.5035, 0.5444], ["Ga", 0.9998, 0.8335, 0.545], ["Ga", 0.0002, 0.3342, 0.5447], ["N", 0.0, 0.5, 0.5308], ["N", 0.1667, 0.8333, 0.5308], ["N", 0.0, 0.0, 0.5308], ["N", 0.1667, 0.3333, 0.5308], ["N", 0.3333, 0.6667, 0.5308], ["N", 0.3333, 0.1667, 0.5308], ["N", 0.5, 0.5, 0.5308], ["N", 0.6667, 0.8333, 0.5308], ["N", 0.5, 0.0, 0.5308], ["N", 0.6667, 0.3333, 0.5308], ["N", 0.8333, 0.6667, 0.5308], ["N", 0.8333, 0.1667, 0.5308], ["Ga", 0.0, 0.5, 0.489], ["Ga", 0.1667, 0.8333, 0.489], ["Ga", 0.0, 0.0, 0.489], ["Ga", 0.1667, 0.3333, 0.489], ["Ga", 0.3333, 0.6667, 0.489], ["Ga", 0.3333, 0.1667, 0.489], ["Ga", 0.5, 0.5, 0.489], ["Ga", 0.6667, 0.8333, 0.489], ["Ga", 0.5, 0.0, 0.489], ["Ga", 0.6667, 0.3333, 0.489], ["Ga", 0.8333, 0.6667, 0.489], ["Ga", 0.8333, 0.1667, 0.489], ["N", 0.1667, 0.6667, 0.4753], ["N", 0.3333, 1.0, 0.4753], ["N", 0.1667, 0.1667, 0.4753], ["N", 0.3333, 0.5, 0.4753], ["N", 0.5, 0.8333, 0.4753], ["N", 0.5, 0.3333, 0.4753], ["N", 0.6667, 0.6667, 0.4753], ["N", 0.8333, 1.0, 0.4753], ["N", 0.6667, 0.1667, 0.4753], ["N", 0.8333, 0.5, 0.4753], ["N", 0.0, 0.8333, 0.4753], ["N", 1.0, 0.3333, 0.4753], ["Ga", 0.1667, 0.6667, 0.4334], ["Ga", 0.3333, 1.0, 0.4334], ["Ga", 0.1667, 0.1667, 0.4334], ["Ga", 0.3333, 0.5, 0.4334], ["Ga", 0.5, 0.8333, 0.4334], ["Ga", 0.5, 0.3333, 0.4334], ["Ga", 0.6667, 0.6667, 0.4334], ["Ga", 0.8333, 1.0, 0.4334], ["Ga", 0.6667, 0.1667, 0.4334], ["Ga", 0.8333, 0.5, 0.4334], ["Ga", 0.0, 0.8333, 0.4334], ["Ga", 1.0, 0.3333, 0.4334], ["N", 0.0, 0.5, 0.4197], ["N", 0.1667, 0.8333, 0.4197], ["N", 0.0, 0.0, 0.4197], ["N", 0.1667, 0.3333, 0.4197], ["N", 0.3333, 0.6667, 0.4197], ["N", 0.3333, 0.1667, 0.4197], ["N", 0.5, 0.5, 0.4197], ["N", 0.6667, 0.8333, 0.4197], ["N", 0.5, 0.0, 0.4197], ["N", 0.6667, 0.3333, 0.4197], ["N", 0.8333, 0.6667, 0.4197], ["N", 0.8333, 0.1667, 0.4197], ["Ga", 0.0, 0.5, 0.3779], ["Ga", 0.1667, 0.8333, 0.3779], ["Ga", 0.0, 0.0, 0.3779], ["Ga", 0.1667, 0.3333, 0.3779], ["Ga", 0.3333, 0.6667, 0.3779], ["Ga", 0.3333, 0.1667, 0.3779], ["Ga", 0.5, 0.5, 0.3779], ["Ga", 0.6667, 0.8333, 0.3779], ["Ga", 0.5, 0.0, 0.3779], ["Ga", 0.6667, 0.3333, 0.3779], ["Ga", 0.8333, 0.6667, 0.3779], ["Ga", 0.8333, 0.1667, 0.3779], ["N", 0.1667, 0.6667, 0.3642], ["N", 0.3333, 1.0, 0.3642], ["N", 0.1667, 0.1667, 0.3642], ["N", 0.3333, 0.5, 0.3642], ["N", 0.5, 0.8333, 0.3642], ["N", 0.5, 0.3333, 0.3642], ["N", 0.6667, 0.6667, 0.3642], ["N", 0.8333, 1.0, 0.3642], ["N", 0.6667, 0.1667, 0.3642], ["N", 0.8333, 0.5, 0.3642], ["N", 0.0, 0.8333, 0.3642], ["N", 1.0, 0.3333, 0.3642], ["H", 0.3333, 1.0, 0.3424], ["H", 0.1667, 0.1667, 0.3424], ["H", 0.3333, 0.5, 0.3424], ["H", 0.5, 0.8333, 0.3424], ["H", 0.6667, 0.6667, 0.3424], ["H", 0.6667, 0.1667, 0.3424], ["H", 0.8333, 0.5, 0.3424], ["H", 0.0, 0.8333, 0.3424], ["H", 1.0, 0.3333, 0.3424], ["Ga", 0.0002, 0.4965, 0.0035], ["Ga", 0.1713, 0.8284, 0.9979], ["Ga", 0.002, 0.9973, 0.0076], ["Ga", 0.1674, 0.329, 0.0012], ["Ga", 0.3363, 0.6633, 0.9976], ["Ga", 0.3351, 0.1628, 0.9992], ["Ga", 0.4975, 0.4937, 0.9994], ["Ga", 0.6676, 0.828, 0.9986], ["Ga", 0.5097, 0.9995, 0.9983], ["Ga", 0.6671, 0.329, 0.0008], ["Ga", 0.833, 0.6633, 0.0017], ["Ga", 0.8377, 0.1684, 0.0012], ["N", 0.1712, 0.6638, 0.0138], ["N", 0.3382, 0.9964, 0.012], ["N", 0.1685, 0.1639, 0.0148], ["N", 0.3335, 0.4976, 0.0131], ["N", 0.5028, 0.8295, 0.0127], ["N", 0.4985, 0.3292, 0.0141], ["N", 0.6652, 0.6625, 0.0134], ["N", 0.8332, 0.9964, 0.0138], ["N", 0.6698, 0.1634, 0.0142], ["N", 0.8329, 0.498, 0.015], ["N", 0.0047, 0.8307, 0.0137], ["N", 0.0031, 0.3308, 0.0153], ["Ga", 0.1685, 0.667, 0.0553], ["Ga", 0.3345, 0.9996, 0.0544], ["Ga", 0.1689, 0.1682, 0.0567], ["Ga", 0.334, 0.501, 0.0551], ["Ga", 0.4999, 0.8327, 0.0547], ["Ga", 0.4998, 0.3331, 0.0554], ["Ga", 0.6657, 0.6661, 0.0553], ["Ga", 0.8313, 0.9993, 0.0562], ["Ga", 0.6662, 0.1659, 0.0556], ["Ga", 0.8326, 0.4991, 0.0562], ["Ga", 0.0013, 0.8313, 0.0563], ["Ga", 0.0005, 0.3329, 0.0564], ["N", 0.0, 0.5, 0.0692], ["N", 0.1667, 0.8333, 0.0692], ["N", 0.0, 0.0, 0.0692], ["N", 0.1667, 0.3333, 0.0692], ["N", 0.3333, 0.6667, 0.0692], ["N", 0.3333, 0.1667, 0.0692], ["N", 0.5, 0.5, 0.0692], ["N", 0.6667, 0.8333, 0.0692], ["N", 0.5, 0.0, 0.0692], ["N", 0.6667, 0.3333, 0.0692], ["N", 0.8333, 0.6667, 0.0692], ["N", 0.8333, 0.1667, 0.0692], ["Ga", 0.0, 0.5, 0.1111], ["Ga", 0.1667, 0.8333, 0.1111], ["Ga", 0.0, 0.0, 0.1111], ["Ga", 0.1667, 0.3333, 0.1111], ["Ga", 0.3333, 0.6667, 0.1111], ["Ga", 0.3333, 0.1667, 0.1111], ["Ga", 0.5, 0.5, 0.1111], ["Ga", 0.6667, 0.8333, 0.1111], ["Ga", 0.5, 0.0, 0.1111], ["Ga", 0.6667, 0.3333, 0.1111], ["Ga", 0.8333, 0.6667, 0.1111], ["Ga", 0.8333, 0.1667, 0.1111], ["N", 0.1667, 0.6667, 0.1248], ["N", 0.3333, 1.0, 0.1248], ["N", 0.1667, 0.1667, 0.1248], ["N", 0.3333, 0.5, 0.1248], ["N", 0.5, 0.8333, 0.1248], ["N", 0.5, 0.3333, 0.1248], ["N", 0.6667, 0.6667, 0.1248], ["N", 0.8333, 1.0, 0.1248], ["N", 0.6667, 0.1667, 0.1248], ["N", 0.8333, 0.5, 0.1248], ["N", 0.0, 0.8333, 0.1248], ["N", 1.0, 0.3333, 0.1248], ["Ga", 0.1667, 0.6667, 0.1666], ["Ga", 0.3333, 1.0, 0.1666], ["Ga", 0.1667, 0.1667, 0.1666], ["Ga", 0.3333, 0.5, 0.1666], ["Ga", 0.5, 0.8333, 0.1666], ["Ga", 0.5, 0.3333, 0.1666], ["Ga", 0.6667, 0.6667, 0.1666], ["Ga", 0.8333, 1.0, 0.1666], ["Ga", 0.6667, 0.1667, 0.1666], ["Ga", 0.8333, 0.5, 0.1666], ["Ga", 0.0, 0.8333, 0.1666], ["Ga", 1.0, 0.3333, 0.1666], ["N", 0.0, 0.5, 0.1803], ["N", 0.1667, 0.8333, 0.1803], ["N", 0.0, 0.0, 0.1803], ["N", 0.1667, 0.3333, 0.1803], ["N", 0.3333, 0.6667, 0.1803], ["N", 0.3333, 0.1667, 0.1803], ["N", 0.5, 0.5, 0.1803], ["N", 0.6667, 0.8333, 0.1803], ["N", 0.5, 0.0, 0.1803], ["N", 0.6667, 0.3333, 0.1803], ["N", 0.8333, 0.6667, 0.1803], ["N", 0.8333, 0.1667, 0.1803], ["Ga", 0.0, 0.5, 0.2222], ["Ga", 0.1667, 0.8333, 0.2222], ["Ga", 0.0, 0.0, 0.2222], ["Ga", 0.1667, 0.3333, 0.2222], ["Ga", 0.3333, 0.6667, 0.2222], ["Ga", 0.3333, 0.1667, 0.2222], ["Ga", 0.5, 0.5, 0.2222], ["Ga", 0.6667, 0.8333, 0.2222], ["Ga", 0.5, 0.0, 0.2222], ["Ga", 0.6667, 0.3333, 0.2222], ["Ga", 0.8333, 0.6667, 0.2222], ["Ga", 0.8333, 0.1667, 0.2222], ["N", 0.1667, 0.6667, 0.2359], ["N", 0.3333, 1.0, 0.2359], ["N", 0.1667, 0.1667, 0.2359], ["N", 0.3333, 0.5, 0.2359], ["N", 0.5, 0.8333, 0.2359], ["N", 0.5, 0.3333, 0.2359], ["N", 0.6667, 0.6667, 0.2359], ["N", 0.8333, 1.0, 0.2359], ["N", 0.6667, 0.1667, 0.2359], ["N", 0.8333, 0.5, 0.2359], ["N", 0.0, 0.8333, 0.2359], ["N", 1.0, 0.3333, 0.2359], ["H", 0.3333, 1.0, 0.2577], ["H", 0.1667, 0.1667, 0.2577], ["H", 0.3333, 0.5, 0.2577], ["H", 0.5, 0.8333, 0.2577], ["H", 0.6667, 0.6667, 0.2577], ["H", 0.6667, 0.1667, 0.2577], ["H", 0.8333, 0.5, 0.2577], ["H", 0.0, 0.8333, 0.2577], ["H", 1.0, 0.3333, 0.2577], ["Zr", 0.4522, 0.8912, 0.7153], ["O", 0.7059, 0.2981, 0.874], ["Ga", 0.103, 0.6562, 0.8138], ["O", 0.2151, 0.0666, 0.8036], ["Ga", 0.8886, 0.5574, 0.6643], ["N", 0.3331, 0.3476, 0.8083], ["O", 0.6813, 0.945, 0.7877], ["Ga", 0.7624, 0.9669, 0.8255], ["O", 0.301, 0.1594, 0.9613], ["O", 0.8137, 0.2232, 0.7709], ["O", 0.8205, 0.1692, 0.6391], ["O", 0.3735, 0.0291, 0.695], ["Zr", 0.7358, 0.0174, 0.9338], ["Zr", 0.2676, 0.2602, 0.9308], ["Zr", 0.1593, 0.523, 0.8746], ["Zr", 0.7423, 0.5304, 0.8167], ["Ga", 0.2786, 0.9964, 0.8712], ["O", 0.6634, 0.6465, 0.8036], ["Ga", 0.4491, 0.9048, 0.8182], ["O", 0.717, 0.5177, 0.9168], ["O", 0.3969, 0.1798, 0.8601], ["O", 0.8467, 0.9243, 0.914], ["Zr", 0.2018, 0.2345, 0.776], ["O", 0.0278, 0.0191, 0.6382], ["O", 0.6971, 0.8386, 0.9592], ["O", 0.452, 0.3276, 0.6978], ["O", 0.9694, 0.3106, 0.6919], ["Zr", 0.4198, 0.2269, 0.8195], ["O", 0.4867, 0.4806, 0.9598], ["N", 0.3142, 0.7321, 0.6879], ["O", 0.2314, 0.4399, 0.913], ["O", 0.1004, 0.6564, 0.8551], ["Ga", 0.0239, 0.8719, 0.6555], ["O", 0.9048, 0.4981, 0.8091], ["Zr", 0.2768, 0.6153, 0.7651], ["O", 0.868, 0.034, 0.8608], ["N", 0.1665, 0.7954, 0.9581], ["O", 0.129, 0.1347, 0.9049], ["Ga", 0.615, 0.4557, 0.7178], ["O", 0.567, 0.8565, 0.8396], ["Ga", 0.664, 0.0118, 0.6556], ["N", 0.0018, 0.5026, 0.6424], ["O", 0.5646, 0.6551, 0.9105], ["Ga", 0.4913, 0.8713, 0.876], ["O", 0.3228, 0.1598, 0.7546], ["O", 0.12, 0.5092, 0.7334], ["O", 0.1365, 0.5138, 0.799], ["O", 0.0896, 0.9192, 0.7458], ["O", 0.2545, 0.4078, 0.754], ["O", 0.4679, 0.0692, 0.802], ["Zr", 0.3, 0.3004, 0.6662], ["Zr", 0.6293, 0.7357, 0.7642], ["O", 0.044, 0.526, 0.9112], ["Zr", 0.3521, 0.8667, 0.9357], ["O", 0.8043, 0.5924, 0.8579], ["O", 0.0411, 0.677, 0.6868], ["N", 0.8573, 0.6939, 0.6437], ["Ga", 0.8585, 0.0656, 0.7692], ["Ga", 0.9739, 0.9597, 0.7255], ["O", 0.6012, 0.6894, 0.6897], ["O", 0.7733, 0.1556, 0.8285], ["O", 0.8903, 0.9264, 0.808], ["O", 0.4406, 0.6396, 0.7897], ["Ga", 0.4206, 0.1741, 0.7209], ["Ga", 0.1829, 0.6908, 0.6558], ["Zr", 0.6198, 0.1919, 0.77], ["O", 0.3579, 0.7344, 0.902], ["O", 0.7511, 0.5375, 0.6904], ["Ga", 0.9884, 0.326, 0.654], ["O", 0.1612, 0.1868, 0.6944], ["Zr", 0.7506, 0.7248, 0.9282], ["O", 0.9795, 0.4765, 0.9642], ["Ga", 0.1508, 0.6603, 0.7128], ["Ga", 0.9834, 0.0006, 0.8842], ["O", 0.9013, 0.2095, 0.9102], ["Ga", 0.0449, 0.9287, 0.8206], ["Zr", 0.614, 0.4001, 0.8811], ["O", 0.0156, 0.2012, 0.795], ["O", 0.4514, 0.4913, 0.6412], ["Zr", 0.2409, 0.9378, 0.7691], ["N", 0.1853, 0.8579, 0.6418], ["O", 0.6343, 0.8438, 0.6403], ["O", 0.3307, 0.5606, 0.8543], ["O", 0.5544, 0.4383, 0.8422], ["O", 0.8576, 0.1772, 0.9622], ["O", 0.4574, 0.319, 0.912], ["O", 0.2366, 0.7737, 0.7443], ["Ga", 0.3947, 0.6074, 0.9251], ["O", 0.3509, 0.1733, 0.6399], ["O", 0.1541, 0.314, 0.9617], ["Zr", 0.9933, 0.6441, 0.9393], ["O", 0.6311, 0.5812, 0.7443], ["O", 0.0043, 0.3585, 0.8544], ["O", 0.46, 0.0273, 0.7473], ["O", 0.02, 0.1414, 0.742], ["O", 0.1443, 0.3207, 0.6391], ["O", 0.3126, 0.9675, 0.9075], ["Zr", 0.4315, 0.6394, 0.6681], ["Zr", 0.7952, 0.1759, 0.8726], ["N", 0.0765, 0.9185, 0.8609], ["O", 0.2916, 0.4612, 0.6886], ["O", 0.5123, 0.0263, 0.6384], ["O", 0.3502, 0.6749, 0.9576], ["O", 0.6229, 0.9897, 0.693], ["O", 0.9488, 0.7447, 0.9082], ["O", 0.4722, 0.7515, 0.7419], ["O", 0.3163, 0.6642, 0.635], ["O", 0.5343, 0.9852, 0.9586], ["O", 0.9297, 0.8685, 0.6906], ["Ga", 0.9822, 0.7209, 0.8702], ["O", 0.8438, 0.6719, 0.9622], ["Zr", 0.9443, 0.3263, 0.8097], ["Zr", 0.0247, 0.3578, 0.9378], ["Ga", 0.7619, 0.7102, 0.6774], ["O", 0.6097, 0.2972, 0.7353], ["O", 0.8065, 0.9008, 0.7457], ["Zr", 0.1215, 0.3294, 0.7161], ["Zr", 0.4473, 0.5399, 0.8241], ["Ga", 0.3543, 0.0174, 0.6558], ["O", 0.0646, 0.7912, 0.8006], ["Ga", 0.581, 0.3981, 0.9434], ["N", 0.6333, 0.0112, 0.8975], ["O", 0.6522, 0.3112, 0.9626], ["O", 0.6176, 0.3365, 0.798], ["O", 0.2968, 0.7831, 0.7966], ["O", 0.3718, 0.9099, 0.8539]]}, "structure_after_r2scan": {"lattice_angstrom": [[9.567, 5.524, 0.0], [-9.567, 5.524, 0.0], [0.0, 0.0, 46.759]], "sites_fractional": [["Ga", 0.9985, 0.5026, 0.6015], ["Ga", 0.1665, 0.8383, 0.6005], ["Ga", 0.0023, 0.0046, 0.6003], ["Ga", 0.1641, 0.3347, 0.5998], ["Ga", 0.3294, 0.6672, 0.5968], ["Ga", 0.3308, 0.1666, 0.6002], ["Ga", 0.4918, 0.5018, 0.6025], ["Ga", 0.662, 0.8351, 0.6015], ["Ga", 0.4975, 0.0001, 0.5989], ["Ga", 0.6649, 0.3349, 0.593], ["Ga", 0.8322, 0.6739, 0.603], ["Ga", 0.832, 0.1662, 0.5993], ["N", 0.1609, 0.6689, 0.5858], ["N", 0.3335, 0.0034, 0.5858], ["N", 0.1692, 0.1713, 0.5857], ["N", 0.3297, 0.4992, 0.5853], ["N", 0.4984, 0.8359, 0.5852], ["N", 0.4979, 0.337, 0.5871], ["N", 0.6621, 0.6667, 0.5884], ["N", 0.8313, 0.9997, 0.5867], ["N", 0.6655, 0.1677, 0.5855], ["N", 0.8317, 0.5046, 0.5873], ["N", 0.9983, 0.8344, 0.5862], ["N", 0.9966, 0.3351, 0.5864], ["Ga", 0.1655, 0.6673, 0.5445], ["Ga", 0.3328, 0.9999, 0.5444], ["Ga", 0.1666, 0.1671, 0.5446], ["Ga", 0.3328, 0.4992, 0.5443], ["Ga", 0.5005, 0.8337, 0.5442], ["Ga", 0.4975, 0.3341, 0.5444], ["Ga", 0.6662, 0.6668, 0.5459], ["Ga", 0.8332, 0.9991, 0.545], ["Ga", 0.6667, 0.1653, 0.5436], ["Ga", 0.8357, 0.5033, 0.5446], ["Ga", 0.9999, 0.8335, 0.5451], ["Ga", 0.0002, 0.334, 0.5448], ["N", 0.0, 0.5, 0.5308], ["N", 0.1667, 0.8333, 0.5308], ["N", 0.0, 0.0, 0.5308], ["N", 0.1667, 0.3333, 0.5308], ["N", 0.3333, 0.6667, 0.5308], ["N", 0.3333, 0.1667, 0.5308], ["N", 0.5, 0.5, 0.5308], ["N", 0.6667, 0.8333, 0.5308], ["N", 0.5, 0.0, 0.5308], ["N", 0.6667, 0.3333, 0.5308], ["N", 0.8333, 0.6667, 0.5308], ["N", 0.8333, 0.1667, 0.5308], ["Ga", 0.0, 0.5, 0.489], ["Ga", 0.1667, 0.8333, 0.489], ["Ga", 0.0, 0.0, 0.489], ["Ga", 0.1667, 0.3333, 0.489], ["Ga", 0.3333, 0.6667, 0.489], ["Ga", 0.3333, 0.1667, 0.489], ["Ga", 0.5, 0.5, 0.489], ["Ga", 0.6667, 0.8333, 0.489], ["Ga", 0.5, 0.0, 0.489], ["Ga", 0.6667, 0.3333, 0.489], ["Ga", 0.8333, 0.6667, 0.489], ["Ga", 0.8333, 0.1667, 0.489], ["N", 0.1667, 0.6667, 0.4753], ["N", 0.3333, 1.0, 0.4753], ["N", 0.1667, 0.1667, 0.4753], ["N", 0.3333, 0.5, 0.4753], ["N", 0.5, 0.8333, 0.4753], ["N", 0.5, 0.3333, 0.4753], ["N", 0.6667, 0.6667, 0.4753], ["N", 0.8333, 1.0, 0.4753], ["N", 0.6667, 0.1667, 0.4753], ["N", 0.8333, 0.5, 0.4753], ["N", 0.0, 0.8333, 0.4753], ["N", 1.0, 0.3333, 0.4753], ["Ga", 0.1667, 0.6667, 0.4334], ["Ga", 0.3333, 1.0, 0.4334], ["Ga", 0.1667, 0.1667, 0.4334], ["Ga", 0.3333, 0.5, 0.4334], ["Ga", 0.5, 0.8333, 0.4334], ["Ga", 0.5, 0.3333, 0.4334], ["Ga", 0.6667, 0.6667, 0.4334], ["Ga", 0.8333, 1.0, 0.4334], ["Ga", 0.6667, 0.1667, 0.4334], ["Ga", 0.8333, 0.5, 0.4334], ["Ga", 0.0, 0.8333, 0.4334], ["Ga", 1.0, 0.3333, 0.4334], ["N", 0.0, 0.5, 0.4197], ["N", 0.1667, 0.8333, 0.4197], ["N", 0.0, 0.0, 0.4197], ["N", 0.1667, 0.3333, 0.4197], ["N", 0.3333, 0.6667, 0.4197], ["N", 0.3333, 0.1667, 0.4197], ["N", 0.5, 0.5, 0.4197], ["N", 0.6667, 0.8333, 0.4197], ["N", 0.5, 0.0, 0.4197], ["N", 0.6667, 0.3333, 0.4197], ["N", 0.8333, 0.6667, 0.4197], ["N", 0.8333, 0.1667, 0.4197], ["Ga", 0.0, 0.5, 0.3779], ["Ga", 0.1667, 0.8333, 0.3779], ["Ga", 0.0, 0.0, 0.3779], ["Ga", 0.1667, 0.3333, 0.3779], ["Ga", 0.3333, 0.6667, 0.3779], ["Ga", 0.3333, 0.1667, 0.3779], ["Ga", 0.5, 0.5, 0.3779], ["Ga", 0.6667, 0.8333, 0.3779], ["Ga", 0.5, 0.0, 0.3779], ["Ga", 0.6667, 0.3333, 0.3779], ["Ga", 0.8333, 0.6667, 0.3779], ["Ga", 0.8333, 0.1667, 0.3779], ["N", 0.1667, 0.6667, 0.3642], ["N", 0.3333, 1.0, 0.3642], ["N", 0.1667, 0.1667, 0.3642], ["N", 0.3333, 0.5, 0.3642], ["N", 0.5, 0.8333, 0.3642], ["N", 0.5, 0.3333, 0.3642], ["N", 0.6667, 0.6667, 0.3642], ["N", 0.8333, 1.0, 0.3642], ["N", 0.6667, 0.1667, 0.3642], ["N", 0.8333, 0.5, 0.3642], ["N", 0.0, 0.8333, 0.3642], ["N", 1.0, 0.3333, 0.3642], ["H", 0.3333, 1.0, 0.3424], ["H", 0.1667, 0.1667, 0.3424], ["H", 0.3333, 0.5, 0.3424], ["H", 0.5, 0.8333, 0.3424], ["H", 0.6667, 0.6667, 0.3424], ["H", 0.6667, 0.1667, 0.3424], ["H", 0.8333, 0.5, 0.3424], ["H", 0.0, 0.8333, 0.3424], ["H", 1.0, 0.3333, 0.3424], ["Ga", 0.0007, 0.4977, 0.0033], ["Ga", 0.1716, 0.8291, 0.9976], ["Ga", 0.0022, 0.9986, 0.007], ["Ga", 0.1678, 0.3303, 0.0009], ["Ga", 0.3368, 0.6646, 0.9974], ["Ga", 0.3354, 0.1647, 0.999], ["Ga", 0.499, 0.496, 0.9994], ["Ga", 0.6681, 0.8296, 0.9984], ["Ga", 0.51, 0.0004, 0.9982], ["Ga", 0.6673, 0.3301, 0.0006], ["Ga", 0.8334, 0.6646, 0.0015], ["Ga", 0.838, 0.1697, 0.0009], ["N", 0.1717, 0.6646, 0.0138], ["N", 0.3387, 0.998, 0.0119], ["N", 0.1688, 0.1651, 0.0147], ["N", 0.3342, 0.4987, 0.013], ["N", 0.5033, 0.8305, 0.0128], ["N", 0.4992, 0.3308, 0.0141], ["N", 0.6664, 0.6646, 0.0135], ["N", 0.8338, 0.9979, 0.0137], ["N", 0.6703, 0.1648, 0.0142], ["N", 0.8333, 0.499, 0.0149], ["N", 0.0052, 0.8322, 0.0137], ["N", 0.0037, 0.3319, 0.0152], ["Ga", 0.1686, 0.667, 0.0552], ["Ga", 0.3345, 0.9997, 0.0542], ["Ga", 0.1689, 0.1684, 0.0564], ["Ga", 0.3339, 0.5011, 0.0549], ["Ga", 0.4999, 0.8328, 0.0546], ["Ga", 0.4998, 0.3333, 0.0553], ["Ga", 0.6658, 0.6663, 0.0552], ["Ga", 0.8313, 0.9995, 0.056], ["Ga", 0.6662, 0.166, 0.0555], ["Ga", 0.8326, 0.4993, 0.056], ["Ga", 0.0013, 0.8316, 0.056], ["Ga", 0.0006, 0.3331, 0.0562], ["N", 0.0, 0.5, 0.0692], ["N", 0.1667, 0.8333, 0.0692], ["N", 0.0, 0.0, 0.0692], ["N", 0.1667, 0.3333, 0.0692], ["N", 0.3333, 0.6667, 0.0692], ["N", 0.3333, 0.1667, 0.0692], ["N", 0.5, 0.5, 0.0692], ["N", 0.6667, 0.8333, 0.0692], ["N", 0.5, 0.0, 0.0692], ["N", 0.6667, 0.3333, 0.0692], ["N", 0.8333, 0.6667, 0.0692], ["N", 0.8333, 0.1667, 0.0692], ["Ga", 0.0, 0.5, 0.1111], ["Ga", 0.1667, 0.8333, 0.1111], ["Ga", 0.0, 0.0, 0.1111], ["Ga", 0.1667, 0.3333, 0.1111], ["Ga", 0.3333, 0.6667, 0.1111], ["Ga", 0.3333, 0.1667, 0.1111], ["Ga", 0.5, 0.5, 0.1111], ["Ga", 0.6667, 0.8333, 0.1111], ["Ga", 0.5, 0.0, 0.1111], ["Ga", 0.6667, 0.3333, 0.1111], ["Ga", 0.8333, 0.6667, 0.1111], ["Ga", 0.8333, 0.1667, 0.1111], ["N", 0.1667, 0.6667, 0.1248], ["N", 0.3333, 1.0, 0.1248], ["N", 0.1667, 0.1667, 0.1248], ["N", 0.3333, 0.5, 0.1248], ["N", 0.5, 0.8333, 0.1248], ["N", 0.5, 0.3333, 0.1248], ["N", 0.6667, 0.6667, 0.1248], ["N", 0.8333, 1.0, 0.1248], ["N", 0.6667, 0.1667, 0.1248], ["N", 0.8333, 0.5, 0.1248], ["N", 0.0, 0.8333, 0.1248], ["N", 1.0, 0.3333, 0.1248], ["Ga", 0.1667, 0.6667, 0.1666], ["Ga", 0.3333, 1.0, 0.1666], ["Ga", 0.1667, 0.1667, 0.1666], ["Ga", 0.3333, 0.5, 0.1666], ["Ga", 0.5, 0.8333, 0.1666], ["Ga", 0.5, 0.3333, 0.1666], ["Ga", 0.6667, 0.6667, 0.1666], ["Ga", 0.8333, 1.0, 0.1666], ["Ga", 0.6667, 0.1667, 0.1666], ["Ga", 0.8333, 0.5, 0.1666], ["Ga", 0.0, 0.8333, 0.1666], ["Ga", 1.0, 0.3333, 0.1666], ["N", 0.0, 0.5, 0.1803], ["N", 0.1667, 0.8333, 0.1803], ["N", 0.0, 0.0, 0.1803], ["N", 0.1667, 0.3333, 0.1803], ["N", 0.3333, 0.6667, 0.1803], ["N", 0.3333, 0.1667, 0.1803], ["N", 0.5, 0.5, 0.1803], ["N", 0.6667, 0.8333, 0.1803], ["N", 0.5, 0.0, 0.1803], ["N", 0.6667, 0.3333, 0.1803], ["N", 0.8333, 0.6667, 0.1803], ["N", 0.8333, 0.1667, 0.1803], ["Ga", 0.0, 0.5, 0.2222], ["Ga", 0.1667, 0.8333, 0.2222], ["Ga", 0.0, 0.0, 0.2222], ["Ga", 0.1667, 0.3333, 0.2222], ["Ga", 0.3333, 0.6667, 0.2222], ["Ga", 0.3333, 0.1667, 0.2222], ["Ga", 0.5, 0.5, 0.2222], ["Ga", 0.6667, 0.8333, 0.2222], ["Ga", 0.5, 0.0, 0.2222], ["Ga", 0.6667, 0.3333, 0.2222], ["Ga", 0.8333, 0.6667, 0.2222], ["Ga", 0.8333, 0.1667, 0.2222], ["N", 0.1667, 0.6667, 0.2359], ["N", 0.3333, 1.0, 0.2359], ["N", 0.1667, 0.1667, 0.2359], ["N", 0.3333, 0.5, 0.2359], ["N", 0.5, 0.8333, 0.2359], ["N", 0.5, 0.3333, 0.2359], ["N", 0.6667, 0.6667, 0.2359], ["N", 0.8333, 1.0, 0.2359], ["N", 0.6667, 0.1667, 0.2359], ["N", 0.8333, 0.5, 0.2359], ["N", 0.0, 0.8333, 0.2359], ["N", 1.0, 0.3333, 0.2359], ["H", 0.3333, 1.0, 0.2577], ["H", 0.1667, 0.1667, 0.2577], ["H", 0.3333, 0.5, 0.2577], ["H", 0.5, 0.8333, 0.2577], ["H", 0.6667, 0.6667, 0.2577], ["H", 0.6667, 0.1667, 0.2577], ["H", 0.8333, 0.5, 0.2577], ["H", 0.0, 0.8333, 0.2577], ["H", 1.0, 0.3333, 0.2577], ["Zr", 0.4537, 0.8902, 0.7159], ["O", 0.7084, 0.304, 0.8732], ["Ga", 0.1049, 0.662, 0.8137], ["O", 0.2187, 0.0751, 0.8036], ["Ga", 0.8887, 0.555, 0.6645], ["N", 0.3399, 0.3562, 0.8086], ["O", 0.6965, 0.9549, 0.7858], ["Ga", 0.7595, 0.9742, 0.8252], ["O", 0.305, 0.1671, 0.9611], ["O", 0.8188, 0.2654, 0.7728], ["O", 0.8186, 0.1664, 0.6391], ["O", 0.3742, 0.0269, 0.695], ["Zr", 0.7374, 0.0207, 0.9333], ["Zr", 0.2682, 0.2637, 0.9301], ["Zr", 0.1582, 0.5264, 0.8743], ["Zr", 0.7442, 0.5362, 0.8168], ["Ga", 0.2785, 0.0028, 0.8722], ["O", 0.6695, 0.6557, 0.8034], ["Ga", 0.4439, 0.9097, 0.8192], ["O", 0.7191, 0.5204, 0.9172], ["O", 0.3974, 0.1858, 0.8609], ["O", 0.847, 0.9258, 0.9138], ["Zr", 0.2103, 0.2422, 0.7766], ["O", 0.032, 0.0173, 0.638], ["O", 0.7001, 0.8418, 0.9592], ["O", 0.4471, 0.323, 0.6972], ["O", 0.9659, 0.3011, 0.6922], ["Zr", 0.4234, 0.2327, 0.8202], ["O", 0.4948, 0.4899, 0.9599], ["N", 0.3144, 0.7298, 0.6881], ["O", 0.2335, 0.4432, 0.913], ["O", 0.1027, 0.6622, 0.8552], ["Ga", 0.0241, 0.8678, 0.6553], ["O", 0.9098, 0.511, 0.8105], ["Zr", 0.2776, 0.6138, 0.7649], ["O", 0.8662, 0.0345, 0.8603], ["N", 0.1671, 0.7965, 0.9581], ["O", 0.1291, 0.1377, 0.9045], ["Ga", 0.6114, 0.451, 0.7171], ["O", 0.5662, 0.8628, 0.8389], ["Ga", 0.663, 0.0075, 0.6559], ["N", 0.9999, 0.498, 0.6426], ["O", 0.5658, 0.6597, 0.9102], ["Ga", 0.4924, 0.8764, 0.8762], ["O", 0.3282, 0.1636, 0.7553], ["O", 0.1201, 0.5061, 0.7329], ["O", 0.1369, 0.5189, 0.7983], ["O", 0.1056, 0.918, 0.7432], ["O", 0.2582, 0.4096, 0.7533], ["O", 0.4665, 0.0731, 0.8023], ["Zr", 0.2934, 0.2915, 0.6662], ["Zr", 0.6294, 0.7306, 0.7632], ["O", 0.0441, 0.5274, 0.9114], ["Zr", 0.353, 0.8702, 0.936], ["O", 0.8038, 0.6002, 0.8582], ["O", 0.0407, 0.6734, 0.6869], ["N", 0.8574, 0.6906, 0.6434], ["Ga", 0.8836, 0.0351, 0.773], ["Ga", 0.9855, 0.9567, 0.7243], ["O", 0.5985, 0.6832, 0.6891], ["O", 0.7736, 0.1588, 0.8282], ["O", 0.902, 0.9432, 0.8074], ["O", 0.4427, 0.6427, 0.7895], ["Ga", 0.4182, 0.1712, 0.7209], ["Ga", 0.1831, 0.6883, 0.6564], ["Zr", 0.6214, 0.1992, 0.7703], ["O", 0.359, 0.7395, 0.9022], ["O", 0.7471, 0.532, 0.6895], ["Ga", 0.9864, 0.3223, 0.6544], ["O", 0.1555, 0.1773, 0.6944], ["Zr", 0.7502, 0.7263, 0.9283], ["O", 0.9805, 0.4787, 0.9642], ["Ga", 0.151, 0.6601, 0.7133], ["Ga", 0.9823, 0.0033, 0.884], ["O", 0.9027, 0.2107, 0.91], ["Ga", 0.0533, 0.9369, 0.8209], ["Zr", 0.616, 0.405, 0.8811], ["O", 0.0212, 0.2114, 0.7938], ["O", 0.4467, 0.485, 0.641], ["Zr", 0.2484, 0.9401, 0.7694], ["N", 0.1858, 0.8544, 0.6417], ["O", 0.6359, 0.8417, 0.6402], ["O", 0.3311, 0.5681, 0.8539], ["O", 0.5562, 0.4441, 0.8425], ["O", 0.8584, 0.1801, 0.9621], ["O", 0.4588, 0.325, 0.912], ["O", 0.2411, 0.7714, 0.7445], ["Ga", 0.3954, 0.6117, 0.9248], ["O", 0.3501, 0.1692, 0.64], ["O", 0.1546, 0.3165, 0.9615], ["Zr", 0.9927, 0.6454, 0.9391], ["O", 0.622, 0.5723, 0.7438], ["O", 0.0037, 0.3627, 0.8548], ["O", 0.461, 0.0249, 0.7477], ["O", 0.0252, 0.1312, 0.743], ["O", 0.1411, 0.316, 0.639], ["O", 0.3124, 0.9734, 0.9085], ["Zr", 0.426, 0.6317, 0.6686], ["Zr", 0.7992, 0.1829, 0.872], ["N", 0.0772, 0.9233, 0.8611], ["O", 0.2834, 0.4524, 0.6883], ["O", 0.5117, 0.0224, 0.6385], ["O", 0.3525, 0.6777, 0.9577], ["O", 0.6237, 0.9859, 0.6932], ["O", 0.951, 0.7479, 0.9083], ["O", 0.4749, 0.7495, 0.7412], ["O", 0.3147, 0.6591, 0.6351], ["O", 0.5338, 0.9863, 0.9589], ["O", 0.9288, 0.8637, 0.6898], ["Ga", 0.9833, 0.7252, 0.8702], ["O", 0.8452, 0.674, 0.9623], ["Zr", 0.9426, 0.3321, 0.8079], ["Zr", 0.0245, 0.3595, 0.9377], ["Ga", 0.7602, 0.7059, 0.6769], ["O", 0.6069, 0.2947, 0.7344], ["O", 0.821, 0.8793, 0.7467], ["Zr", 0.1182, 0.324, 0.7167], ["Zr", 0.4515, 0.5488, 0.8245], ["Ga", 0.3542, 0.0135, 0.6561], ["O", 0.0707, 0.801, 0.8005], ["Ga", 0.5812, 0.4004, 0.9435], ["N", 0.6351, 0.0166, 0.8974], ["O", 0.6527, 0.3131, 0.9624], ["O", 0.6177, 0.343, 0.7982], ["O", 0.2975, 0.7874, 0.7968], ["O", 0.3712, 0.9155, 0.8548]]}, "definitions": "The barrier for holes is the channel's valence edge less the insulator's, and that for electrons is the insulator's conduction edge less the channel's. By our own rule, the glass's valence edge passes over one filled level for every 20 anions, which in oxides usually puts it 0.2 to 0.7 eV under the highest, and with nitrogen can put it further. Its conduction edge passes over up to as many empty levels that are spread over fewer than ten atoms.", "run_times": ["r²SCAN and HSE06 on the channel's crystal (4 atoms): 11 s on 16 vCPUs (Intel Xeon).", "melt, quench and vibrations of the glass with PET-MAD, 6 runs (112 atoms): 2,279 to 2,436 s each on 4 vCPUs (AMD EPYC).", "r²SCAN relaxation of the glass in the DFT code, 6 runs (112 atoms): 218 to 1,374 s each on 16 vCPUs (AMD EPYC, Intel Xeon).", "levels of the glass in the DFT code, once with HSE06 and twice with dielectric-dependent PBE0, 6 runs (112 atoms): 276 to 1,089 s each on 16 vCPUs (AMD EPYC, Intel Xeon).", "melt and quench of the insulator on the channel with PET-MAD, 10 runs (294 atoms): 595 to 1,706 s each on 16 vCPUs (AMD EPYC, Intel Xeon).", "r²SCAN relaxation of the stack in the DFT code, 10 runs (384 atoms): 383 to 721 s each on 16 vCPUs (AMD EPYC, Intel Xeon)."]}